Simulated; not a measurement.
{"formula": "CrNiSi", "space_group": "Pnma", "property": "orbital make-up of the electronic states", "method": {"name": "r²SCAN, with Löwdin's projections of the states", "program": "our DFT code", "known_error": "In our tests on 61 crystals, our DFT code and VASP agreed within 0.05 eV on a centre and 1 point on a share nine times in ten, but another choice of orbitals often changes a share by 10 to 60% of itself, and typically moves a centre by 0.1 eV, or by 0.3 for an early metal's d and 0.7 for a metal's p."}, "notes": ["Our DFT code projects the states on free atoms' orbitals, made orthogonal by Löwdin's method, and our own script averages over energy, so counts and shares are approximate.", "A shell's centre is the mean energy of the middle 80% of its filled states, over all its element's atoms, and its marks are the means around their 10% and 90% points. Its count includes its share of the bonds, so a formally empty shell has one too.", "Energies are from the Fermi level, and states are counted down to −12 eV, or −17 for Cr 3d and Si 3p. A shell may have gaps between its marks, so its centre is a mean and needn't be a level. Weight in a distant band can pull a mark far out, and the centre too.", "Densities of states are of both spins, and are converged to about 5%, except beside narrow peaks and in dips. Those at the Fermi level are averaged over about 0.1 eV, so beside a steep edge they take in its tail.", "The rest of the states lies in shells that aren't named, such as most elements' outer s, or in no orbital, as between the atoms. Most metals' empty p shells aren't projected on, so their neighbours' counts and shares take in part of that weight.", "The remaining notes are on the crystal's structure and ground state.", "r²SCAN can give a metal moments that are too large, or that the real one lacks, and can choose the wrong order.", "r²SCAN's large moments on Cr made several metals' volumes over 5% too large in our tests."], "caution": "The crystal's structure or ground state is in some doubt; see the notes after the results.", "values": {"filled_shells": {"Cr 3d": {"electrons_per_atom": 5.1, "centre_eV": -2.27, "lower_mark_eV": -5.1, "upper_mark_eV": -0.7}, "Ni 3d": {"electrons_per_atom": 8.9, "centre_eV": -2.77, "lower_mark_eV": -4.5, "upper_mark_eV": -1.3}, "Si 3p": {"electrons_per_atom": 3.1, "centre_eV": -4.26, "lower_mark_eV": -6.6, "upper_mark_eV": -1.4}}, "states_at_the_fermi_level_per_eV_per_atom": 0.45, "mean_states_per_eV_per_atom_in_ranges_from_the_fermi_level": {"−1.5 to 0 eV": 0.72, "−0.3 to 0 eV": 0.39, "0 to 0.3 eV": 0.53, "0 to 1.5 eV": 0.52}, "shares_at_the_fermi_level_percent": {"Cr 3d": 47, "Ni 3d": 28, "Si 3p": 18, "the rest": 7}, "states_at_the_fermi_level_per_eV_per_atom_of_its_element": {"Cr 3d": 0.64, "Ni 3d": 0.37, "Si 3p": 0.24}}, "structure": {"cell": {"a": 5.879, "b": 3.684, "c": 6.808}, "sites": [["Cr", "4c", 0.0178, 0.25, 0.1774], ["Ni", "4c", 0.1541, 0.25, 0.5624], ["Si", "4c", 0.2741, 0.25, 0.8769]], "relaxed_in": "r²SCAN", "starting_structure": "a calculated one from the Materials Project"}, "ground_state": {"method": "r²SCAN", "program": "our DFT code", "energy_above_hull_meV_per_atom": 0, "magnetic_order": "antiferromagnetic"}, "notes_on_the_results": {"notes": ["Within 1.5 eV of the Fermi level the density of states, per eV and atom and averaged over about 0.1 eV, is highest (1.20) at the lower end of that range. Within 1.5 eV of the Fermi level it is lowest (0.35) at −0.20 eV.", "The remaining notes are on the crystal's structure and ground state.", "In its magnetic order, a distortion shifts atoms by up to 0.02 Å, which is averaged out in the structure that is given."]}, "run_times": {"this_property": ["Our DFT code, r²SCAN single point with density of states (24 atoms, 160 k-points, 1,152-point k-mesh for the density of states, spin-polarised): 14 min on 16 vCPUs (AMD EPYC)."]}}